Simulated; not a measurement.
{"formula": "Sr4Y2Fe6O15", "space_group": "Fmm2", "property": "magnetic ground state among collinear orders", "method": {"name": "r²SCAN+U (U = 2.5 eV on Fe)", "program": "dft", "known_error": "On oxides and halides with a U in our tests, it told rightly whether a magnet has a net moment or is an antiferromagnet in 158 of 184, missed measured ordered moments by 0.3 μB on average, and gave an order to 10 of 11 that really have none. Its competing phases and elements may have used any of our builds. Put on one zero, their energies agreed within 0.13 meV per atom in nine of ten, but about one magnetic run in fifty ended in another state."}, "notes": ["The moments are spins alone, and a site's is that within a sphere whose radius is about 0.4 of its atom's shortest bond.", "A label such as Fe2 counts that element's sites, in the structure's order.", "In our tests on oxides, the gap in r²SCAN with a U missed measured ones by 0.5 eV on average, and was about as often too wide as too narrow.", "With a U, an order of the d orbitals can distort a crystal far more than it really does."], "caution": "Some of these results are doubtful; see the notes after them.", "values": {"magnetic_order": "antiferromagnetic", "kind_of_order_is_decided_in_this_method": true, "net_moment_μB_per_formula_unit": 0.0, "site_moments_μB": {"Fe2": [3.14, -3.14], "Fe1": [3.69, -3.69], "Fe3": [3.7, -3.7], "O9": [0.17, -0.17], "O10": [0.24, -0.24]}, "list_of_orders": [{"order": "spins opposed in all of the other Fe–Fe pairs at 3.72 Å, all of the bridged Fe–Fe pairs at 3.72 Å, all of the other Fe–Fe pairs at 3.87 Å, all of the bridged Fe–Fe pairs at 3.87 Å and all of the Fe–Fe pairs at 4.02 Å", "energy_meV_per_magnetic_atom": -177}, {"order": "the ground state's order (spins opposed in all of the other Fe–Fe pairs at 3.72 Å, all of the bridged Fe–Fe pairs at 3.72 Å, none of the other Fe–Fe pairs at 3.87 Å, all of the bridged Fe–Fe pairs at 3.87 Å and half of the Fe–Fe pairs at 4.02 Å)", "energy_meV_per_magnetic_atom": -146}, {"order": "spins opposed in none of the other Fe–Fe pairs at 3.72 Å, none of the bridged Fe–Fe pairs at 3.72 Å, all of the other Fe–Fe pairs at 3.87 Å, 2/3 of the bridged Fe–Fe pairs at 3.87 Å and all of the Fe–Fe pairs at 4.02 Å", "energy_meV_per_magnetic_atom": -137}, {"order": "parallel spins", "energy_meV_per_magnetic_atom": 0}]}, "structure": {"cell": {"a": 7.597, "b": 7.726, "c": 23.801}, "sites": [["Sr", "8c", 0, 0.2306, 0], ["Sr", "8c", 0, 0.2329, 0.1568], ["Y", "8c", 0, 0.2493, 0.3294], ["Fe", "8d", 0.2444, 0, 0.4107], ["Fe", "8d", 0.2445, 0, 0.5773], ["Fe", "8d", 0.245, 0, 0.7482], ["O", "4a", 0, 0, 0.0814], ["O", "4a", 0, 0, 0.2661], ["O", "4a", 0, 0, 0.383], ["O", "4a", 0, 0, 0.7776], ["O", "4a", 0, 0, 0.8964], ["O", "8b", 0.25, 0.25, 0.0775], ["O", "8b", 0.25, 0.25, 0.2704], ["O", "8b", 0.25, 0.25, 0.3892], ["O", "8d", 0.2244, 0, 0.4882], ["O", "8d", 0.2279, 0, 0.671]], "relaxed_in": "r²SCAN+U (U = 2.5 eV on Fe)", "starting_structure": "a calculated one from the Materials Project"}, "ground_state": {"method": "r²SCAN+U", "program": "dft", "energy_above_hull_meV_per_atom": 63}, "notes_on_the_results": {"notes": ["By their coarse meshes of k-points, the list's energies can be several meV off.", "With no atom moved, an order that alternates from cell to cell lies 19 meV per Fe lower than the order that the search found.", "The crystal's structure is within 0.1 Å of space group Fmmm.", "The crystal's relaxation began in space group Fmmm with 27 atoms in the primitive cell, and didn't keep that symmetry.", "The lowest calculated mixture of competing phases rests on the fitted energy of Fe, with which that metal's compounds are usually off by 0.1 eV for each of its atoms, and seldom by over 0.3. Alloys and other metal-rich compounds of Fe are left out in r²SCAN+U, and one of them might lower the mixture.", "Spins are opposed in all of the Fe1–Fe1 pairs at 3.71 Å and in all of the Fe2–Fe2 pairs at 3.72 Å. The pairs that O bridges at over 140° are Fe–O–Fe at 3.71 to 3.97 Å (141 to 180°), all opposed; and Fe–O–Fe at 4.07 Å (173°), all parallel.", "This is the lowest state found from 54 collinear starts. The list's distances and energies, per Fe, are from rougher runs with fewer k-points, on one structure close to the final one. With the two compared states relaxed and with the full k-points, this state lies 175 meV per Fe below parallel spins. The order that is lowest in the list ends 2.3 meV per Fe above this one. The list leaves out further states, from −128 up. In the list, the states at −177, −146 and 0 are metals.", "The electrons with a U may settle in several states, and this is the lowest that a search found in this cell. The orbitals with a U have less symmetry than the starting structure, and the atoms were free to follow. A run that starts from free atoms' orbitals, with high parallel spins, ends instead in a metal. That lies 7 meV per atom above the lowest state that a search of the orbitals finds, with both on a starting guess that a learned potential had relaxed and DFT hadn't."]}}